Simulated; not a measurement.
{"formula": "Na6ZnS4", "space_group": "P6_3mc", "property": "electronic permittivity and Born charges", "method": {"name": "HSE06 perturbation theory, with the ions held, on the structure from r²SCAN", "program": "dft", "known_error": "In our tests of HSE06 on 19 crystals without moments, the electronic permittivity was typically 2% from the measured one, and at worst 35% too low."}, "notes": ["The indices and the reflectance, at normal incidence, hold well below the gap and above the vibrations, and the polarisability is by Clausius and Mossotti's relation. A single permittivity is a mean over directions, and the single index and the reflectance follow from the mean electronic permittivity. The principal indices are listed lowest first, and the birefringence is their spread.", "Tensors have x along a and y in the plane of a and b, and a Born tensor is that of the atom at its site's listed position, with a row for each direction of the field. An element's sites are numbered in the structure's order.", "The structure's stability wasn't tested in HSE06.", "The remaining notes are on the crystal's structure and ground state.", "The gap in r²SCAN is typically 20 to 30% too narrow, by our tests."], "values": {"electronic_permittivity": 3.56, "refractive_index": 1.89, "principal_refractive_indices": [1.88, 1.88, 1.898], "birefringence": 0.018, "reflectance_below_the_gap": 0.094, "electronic_polarisability_Å3_per_formula_unit": 25.8, "electronic_permittivity_tensor": [[3.54, 0, 0], [0, 3.54, 0], [0, 0, 3.6]], "born_charges_e": [{"site": "Na1", "mean": 1.04, "tensor": [[0.99, 0.13, -0.07], [0.13, 1.15, 0.04], [-0.13, 0.08, 0.97]]}, {"site": "Na2", "mean": 1.07, "tensor": [[1.16, -0.21, -0.14], [-0.21, 0.92, 0.08], [-0.04, 0.02, 1.15]]}, {"site": "Zn", "mean": 1.65, "tensor": [[1.61, 0, 0], [0, 1.61, 0], [0, 0, 1.74]]}, {"site": "S1", "mean": -2.0, "tensor": [[-1.75, 0, 0], [0, -1.75, 0], [0, 0, -2.51]]}, {"site": "S2", "mean": -1.99, "tensor": [[-2.12, 0.11, -0.21], [0.11, -1.99, 0.12], [-0.18, 0.1, -1.87]]}]}, "structure": {"cell": {"a": 8.889, "c": 6.867}, "sites": [["Na", "6c", 0.1475, 0.8525, 0], ["Na", "6c", 0.4699, 0.5301, 0.327], ["Zn", "2b", "1/3", "2/3", 0.7101], ["S", "2b", "1/3", "2/3", 0.0549], ["S", "6c", 0.188, 0.812, 0.6033]], "relaxed_in": "r²SCAN", "starting_structure": "a calculated one from the Materials Project"}, "ground_state": {"method": "r²SCAN", "program": "dft", "energy_above_hull_meV_per_atom": 0, "magnetic_order": "none"}, "run_times": {"this_property": ["HSE06 single point (22 atoms, 12 k-points): 23 s on 16 vCPUs (AMD EPYC).", "HSE06 DFPT permittivity and Born charges with their ground state (22 atoms, 12 k-points, further k-points of its own for the field's response): 1.9 min on 32 vCPUs (AMD EPYC).", "Together these used 67 vCPU-minutes."]}}